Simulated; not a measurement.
{"material": "MnZn on 4H-SiC(0001)", "family": "contacts to silicon carbide", "design": {"semiconductor": "4H-SiC", "face": "(0001)", "contact": "MnZn"}, "method": "Our DFT code. The contact is strained by up to 7% to fit the semiconductor's face, in up to eight orientations. For each, the learned potential PET-MAD searches where the two crystals end and how their outer atoms lie. Cells are ranked by its interface energy plus its energy for straining 1 nm of the contact. The lowest four, of those within 0.4 J/m² of the lowest, are relaxed in r²SCAN with PAW at 480 eV. Each alternates semiconductor and contact, with no vacuum and two interfaces, which are searched separately. Unless the face is polar, its barrier is the mean of the two. The electrostatic potential in the semiconductor's middle places the bulk's HSE06 band edges against r²SCAN's Fermi level, and the result is the mean over the cells. A cell's k-mesh is shifted to leave out the zone's centre and its other high-symmetry points, so that r²SCAN's narrow gap holds the Fermi level back less. VASP supplied the edges' small steps from the k-mesh to the true extrema, and the valence edge's rise by spin–orbit coupling.", "check_against_measurements": {"summary": "This method failed its comparison with measurements on such contacts. Against 8 published barriers of cleanly laid or reacted contacts on bare 6H-SiC, it was 0.39 eV off (root mean square), and 0.18 eV too high on average. Seven more, on oxygen-covered 3C-SiC, were 0.71 eV too low. Over all 15, the difference between two contacts was 0.51 eV off, which is worse than the 0.41 eV of predicting none, and had the right sign in only 12 of 23 pairs that differ by 0.2 eV or more. Most compounds, and interface energies, are unchecked. The calculated gaps are 0.11 to 0.14 eV under the measured ones in Hara's thesis (Kyoto University). So these values are this method's, and aren't known to be a real contact's.", "properties": {}}, "no_result": "2 of its 2 cells gave no result, as their electrons didn't reach self-consistency, their distances or energies were impossible, or their runs were lost.", "run_times": ["structure search with the learned potential PET-MAD, 2 runs (192 to 233 atoms): 1,023 to 1,042 s each on 16 vCPUs (AMD EPYC)."]}